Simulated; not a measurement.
{"formula": "K2Bi2O5", "space_group": "P1", "property": "Bader charges", "method": {"name": "r²SCAN, with Bader's analysis of the density", "program": "our DFT code", "known_error": "In our tests on over 100 crystals, our DFT code's and VASP's mean charges of an element differed by 0.01 e in the median, and by about 0.3 e at most, in perchlorates, where our DFT code's match a calculation with all the electrons."}, "notes": ["Sites are numbered by element in the order of the structure's list, and are given only where an element's atoms differ by 0.05 e or more.", "A Bader charge is not an oxidation state: in a salt it's usually smaller, and in an alloy it also counts how the atoms share the space.", "Our own script averages the atoms' charges, and gives any maximum of the density on a bond between two like atoms of a non-metal or metalloid to those atoms.", "The values leave out spin–orbit coupling.", "The remaining notes are on the crystal's structure and ground state.", "The gap in r²SCAN is typically 20 to 30% too narrow, by our tests."], "caution": "The crystal's structure or ground state is in some doubt; see the notes after the results.", "values": {"mean_charges_e": {"K": 0.86, "Bi": 2.12, "O": -1.19}, "charges_of_unlike_sites_e": {"Bi1": 1.81, "Bi2": 2.43, "O1": -1.18, "O2": -1.23, "O3": -1.2, "O4": -1.16, "O5": -1.19}, "mean_basin_volumes_Å3": {"K": 21.1, "Bi": 20.9, "O": 18.2}}, "structure": {"cell": {"a": 5.834, "b": 6.146, "c": 6.22, "alpha": 66.17, "beta": 67.45, "gamma": 62.66}, "sites": [["K", "1a", 0, 0, 0], ["K", "1a", 0.267, 0.2499, 0.2315], ["Bi", "1a", 0.4132, 0.5368, 0.5865], ["Bi", "1a", 0.749, 0.7787, 0.704], ["O", "1a", 0.0378, 0.46, 0.8471], ["O", "1a", 0.0827, 0.8906, 0.4976], ["O", "1a", 0.4567, 0.5979, 0.8764], ["O", "1a", 0.548, 0.0701, 0.8497], ["O", "1a", 0.6808, 0.7893, 0.4015]], "relaxed_in": "r²SCAN", "starting_structure": "a calculated one from the Open Quantum Materials Database"}, "ground_state": {"method": "r²SCAN", "program": "our DFT code", "energy_above_hull_meV_per_atom": 44, "magnetic_order": "none"}, "notes_on_the_results": {"notes": ["The remaining notes are on the crystal's structure and ground state.", "Learned potentials relaxed some other structures of this formula and put them higher, and DFT didn't calculate them, so one may still be lower."]}, "run_times": {"this_property": ["Our DFT code, r²SCAN single point with Bader charges (9 atoms, 252 k-points): 21 s on 16 vCPUs (Intel Xeon)."]}}